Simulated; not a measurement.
{"formula": "BaTiO3", "space_group": "R3m", "property": "point defect", "of": {"defect": "Ru on Ba's site"}, "method": {"name": "HSE06 supercell at one k-point, with the atoms relaxed from where r²SCAN left them after a search in PBEsol, and corrected for its size", "program": "VASP 6.6.1, with our DFT code for the band gap and the permittivities, and pydefect 0.10.1 for the correction", "known_error": "Twelve levels of V to Ni in five semiconductors, none an oxide or halide, lay 0.2 eV too near the valence band on average and up to 0.75; those tests had no relaxation in the hybrid and no 4d or 5d guest. This method failed a later check on impurities of many sorts, though it would have passed without the cases in Ge. It missed 11 of 52 measured levels, and we allowed at most a fifth. With each missed one put at a band edge, it was off by 17% of the gap on average, and a guess of mid-gap by 24%. That leaves out 54 more, which it hadn't settled or hadn't been run for. Of the 33 in hosts other than Ge it missed 2, and was off by 9%, against that guess's 24%."}, "notes": ["Charges from +4 to −2 were calculated, in a supercell of 60 atoms whose images lie 9.8 Å apart. There, at one mean-value k-point, away from Γ, VASP relaxed 56 defect structures with PBEsol, and then, with r²SCAN, the best at each charge that the defect held. A relaxation stops, often at its first step in the second functional, once it is predicted to gain under 4 meV more in the first or 8 meV in the second, and that gain is counted. One that runs out of steps may have up to 50 meV left. The size correction (after Kumagai and Oba) uses a static permittivity of 24 to 46 by axis.", "Where Ru has a partly filled d or f shell, its levels are less sure, since its starting structures and spins come from semilocal functionals, and a hybrid too can misplace such a shell.", "The remaining notes are on the crystal's structure and ground state.", "The gap in r²SCAN is typically 20 to 30% too narrow, by our tests."], "caution": "Some of these results are doubtful; see the notes after them.", "values": {"host_band_gap_eV": 4.2, "further_charges_may_be_stable": true}, "structure": {"cell": {"a": 5.68, "c": 6.994}, "sites": [["Ba", "3a", 0, 0, 0], ["Ti", "3a", 0, 0, 0.4865], ["O", "9b", 0.1635, 0.8365, 0.3496]], "relaxed_in": "r²SCAN", "starting_structure": "a measured one from the Crystallography Open Database"}, "ground_state": {"method": "r²SCAN", "program": "our DFT code", "energy_above_hull_meV_per_atom": 0, "magnetic_order": "none"}, "notes_on_the_results": {"notes": ["VASP then relaxed the perfect cell and seven of the defect's structures in HSE06, on the same lattice. The perfect cell's atoms moved by up to 0.03 Å, which gained 0.13 eV, and the defect's structures were given the same moves beforehand. The valence-band top is the perfect cell's highest level, moved by r²SCAN's step from its k-point to the true top. The gap of 4.20 eV is HSE06's by our DFT code on r²SCAN's structure, plus the 0.24 eV by which relaxing widened it at the cell's k-point.", "With r²SCAN, VASP also ran the states that are stable or nearly so in a larger supercell, of 130 atoms whose images lie 12.7 Å apart, but at a charge of −1, a carrier that was held in the first cell didn't stay localised there. So they all keep the first cell's energies, of which that state's is less sure than usual.", "As the Fermi level rises through the gap, the defect's charge goes from +4 to +2, then +1, then 0, then −1, then −2. (+4/+2) lies 1.38 eV above the valence-band top and 2.82 eV below the conduction-band bottom. It takes more than one electron at once (negative U), and there the charge +3 lies 0.30 eV higher. (+2/+1) lies 1.85 eV above the valence-band top and 2.35 eV below the conduction-band bottom. (+1/0) lies 2.61 eV above the valence-band top and 1.59 eV below the conduction-band bottom. (0/−1) lies 3.29 eV above the valence-band top and 0.91 eV below the conduction-band bottom. (−1/−2) lies 3.90 eV above the valence-band top and 0.30 eV below the conduction-band bottom.", "Counting from the valence-band top, the study from r²SCAN's energies, in HSE06's gap of 3.96 eV on r²SCAN's structure, has (+4/+2) at 1.48 eV; (+2/+1) at 1.97 eV; (+1/0) at 2.55 eV; (0/−1) at 3.19 eV; (−1/−2) at 3.61 eV.", "At a charge of 0, it has 5 O at 1.98 to 2.21 Å, where Ba had 12 O at 2.76 to 2.94 Å (of which 7 O are now 3.20 to 3.98 Å away), and lies 1.0 Å off the site. At a charge of −1, with one unpaired electron and 80% of the atoms' spin on one Ru, it has 4 O at 2.02 to 2.12 Å, where Ba had 12 O at 2.76 to 2.94 Å (of which 8 O are now 3.19 to 4.21 Å away), and lies 1.6 Å off the site. At a charge of +1, with one unpaired electron and 90% of the atoms' spin on one Ru, it has 5 O at 1.89 to 2.15 Å, where Ba had 12 O at 2.76 to 2.94 Å (of which 7 O are now 3.17 to 3.94 Å away), and lies 1.0 Å off the site. At a charge of −2, it has 4 O at 2.07 to 2.11 Å, where Ba had 12 O at 2.76 to 2.94 Å (of which 8 O are now 3.32 to 4.33 Å away), and lies 1.8 Å off the site. At a charge of +2, with two unpaired electrons and 84% of the atoms' spin on one Ru, it has 5 O at 1.89 to 2.09 Å, where Ba had 12 O at 2.76 to 2.94 Å (of which 7 O are now 3.22 to 3.95 Å away), and lies 1.0 Å off the site.", "The defect's own relaxation in HSE06 gained 0.22 eV at +4, 0.13 eV at +3, 0.09 eV at +2, 0.06 eV at +1, 0.04 eV at 0, 0.24 eV at −1 and 0.22 eV at −2.", "At a charge of +2 the defect can capture an electron from the conduction-band bottom, which frees 2.35 eV. The atoms then move, by 1.9 amu^½ Å in mass-weighted distance, and give 0.93 eV to phonons, so the emission peaks at 1.41 eV. Of that relaxation, 0.33 eV is the correction for the cell's size, mostly for the ions' polarisation beyond it. The motion and its forces are only those within the cell. By the forces that set off that motion, the phonons' mean energy is 68 meV, and so the Huang–Rhys factor is 14. That makes the band 0.59 eV wide at half its height in the cold, and 0.64 eV at 300 K. The two states' parabolas cross 0.53 eV up, which is the classical barrier to capture without light. Any error in HSE06's gap passes into these energies. Stiff modes rule the phonons' mean energy, so the Huang–Rhys factor is a lower bound. This isn't the light of a transition within Ru's own d or f shells, which wasn't calculated. In our one test, HSE06 put the emission of C in GaN 0.6 eV too low.", "No charge more positive than +4 was calculated, though it may reach one, so a level may be missing. Each charge's spin was chosen at a k-point that splits degenerate levels, and in PBEsol unless another came close there, so a higher one may be the true one. An electron that might trap itself beside it wasn't sought. Only the nearest neighbours are listed, so longer bonds may be left out.", "In the study in r²SCAN, the last electron at a charge of −2 is bound hardly more deeply, if at all, than one that traps itself in the perfect crystal, which gains 0.27 eV with its self-interaction avoided. So it may belong or pass to the host, and that charge may not be stable. In such a compound of Ti, HSE06's gap may be too wide as well as too narrow, and the levels' depths err with it.", "The functionals r²SCAN, HSE06 and DD-RSH-CAM agree that this defect can turn positive (a donor level) or negative (an acceptor level), and that it is stable at a charge of +4, +2, +1, 0, −1 and −2. A level counts here however deep it is, and needn't dope the crystal. Further charges may be stable in each. Of the levels that can be compared, (+2/+1) differs most: r²SCAN, HSE06 and DD-RSH-CAM put it 50%, 44% and 43% of the way up their gaps, and differ by 7% of the gap. These results aren't independent: each hybrid starts from r²SCAN's structures and spins and tries no other charge, and r²SCAN takes HSE06's band edges."]}, "run_times": {"this_property": ["Our DFT code, r²SCAN single point, 2 runs (5 atoms): 6 s (128 k-points) and 8 s (9×9×9 k-mesh) on 4 vCPUs (AMD EPYC).", "Our DFT code, HSE06 single point with band energies (5 atoms, 128 k-points, bands at 2 k-points): 14 s on 16 vCPUs (AMD EPYC).", "Our DFT code, r²SCAN single point with band energies (5 atoms, 250 k-points, bands at 4 k-points): 6 s on 4 vCPUs (AMD EPYC).", "Our DFT code, r²SCAN DFPT Γ-point phonons, permittivity and Born charges with their ground state (5 atoms, 128 k-points, further k-points of its own for the field's response): 19 s on 4 vCPUs (AMD EPYC).", "pydefect, finite-size charge corrections, 72 runs: 1 to 5 s each on 4 vCPUs, summing to 2.9 min.", "Its runs, timed or not, include those on the perfect crystal, and the semilocal search for the defect's structures."]}}